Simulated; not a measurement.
{"formula": "Cr5Te4Se4", "space_group": "C2/m", "property": "relaxed structure and formation energy", "method": {"name": "r²SCAN", "program": "dft", "known_error": "On magnetic metals in our tests, it missed measured formation enthalpies by 0.08 eV per atom and volumes by 2% on average. Its competing phases and elements may have used any of our builds. Put on one zero, their energies agreed within 0.13 meV per atom in nine of ten, but about one magnetic run in fifty ended in another state."}, "notes": ["A learned potential took the relaxation's first steps, and DFT finished it. No distortion of lower symmetry was looked for, except any that an order of spins or orbitals brings, so the crystal may be unstable against one.", "The values with spin–orbit coupling rest on a further run, with no atom moved and the spins started along c. All the others leave it out.", "The hull is built from a list of measured and predicted phases of these elements, in the same method. Most of those were relaxed by a learned potential and then loosely by DFT, which in a few left the potential's cell as it was.", "In our tests the cohesive energies of 22 transition metals missed by 0.4 eV per atom on average, and a compound carries its elements' errors in proportion.", "The states at the Fermi level are averaged over about 0.1 eV.", "A label such as Cr1 counts that element's sites, in the structure's order.", "Our list of phases has no other structure of this formula, so none was compared.", "Without a U, r²SCAN can turn an insulating sulfide or selenide with moments into a metal, as r²SCAN did GaV₄S₈ in our tests, though most such metals had no gap in HSE06 either.", "r²SCAN can give a metal moments that are too large, or that the real one lacks, and can choose the wrong order.", "r²SCAN's large moments on Cr made several metals' volumes over 5% too large in our tests."], "values": {"formation_energy_eV_per_atom": -0.61, "energy_above_hull_meV_per_atom": 25, "cohesive_energy_eV_per_atom": 3.43, "band_gap_eV": 0.0, "states_at_fermi_level_per_eV_per_atom": 0.35, "unenhanced_sommerfeld_coefficient_mJ_per_K2_per_mol_of_atoms": 0.83, "density_g_per_cm3": 5.93, "volume_Å3_per_atom": 23.38, "magnetic_order": "ferromagnetic", "kind_of_order_is_decided_in_this_method": true, "net_moment_μB_per_formula_unit": 14.32, "formation_energy_with_spin_orbit_eV_per_atom": -0.61, "band_gap_with_spin_orbit_eV": 0.0, "states_at_fermi_level_with_spin_orbit_per_eV_per_atom": 0.32, "dimensions_of_bonding": 3, "is_polar": false, "nearest_neighbours_Å": {"Cr–Se": 2.46, "Cr–Te": 2.71}, "neighbours": {"Cr1": "2 Se at 2.55 Å and 4 Te at 2.76 Å [CrSe₂Te₄ octahedron]", "Cr2": "4 Se (2 at 2.48 and 2 at 2.61 Å) and 2 Te at 2.75 Å [CrSe₄Te₂ octahedron, angles 79 to 97°]", "Cr3": "2 Se at 2.46 and 2.56 Å and 4 Te (2 at 2.71 and 2 at 2.78 Å) [CrSe₂Te₄ octahedron, angles 86 to 95°]", "Te": "4 Cr at 2.71 to 2.78 Å", "Se1": "4 Cr (1 at 2.55, 1 at 2.56 and 2 at 2.61 Å)", "Se2": "3 Cr (1 at 2.46 and 2 at 2.48 Å)"}, "shortest_distances_of_other_pairs_Å": {"Cr–Cr": 3.21}, "lowest_mixture_of_other_formulas": [{"formula": "Cr2Se3", "space_group": "R-3", "share_of_atoms": 0.513, "formation_energy_eV_per_atom": -0.834, "structure_is_from": "the Materials Project"}, {"formula": "Cr5Te8", "space_group": "C2/m", "share_of_atoms": 0.429, "formation_energy_eV_per_atom": -0.444, "structure_is_from": "the Materials Project"}, {"formula": "CrTe3", "space_group": "P2_1/c", "share_of_atoms": 0.059, "formation_energy_eV_per_atom": -0.293, "structure_is_from": "the Materials Project"}], "energy_above_that_mixture_meV_per_atom": 25}, "structure": {"cell": {"a": 12.339, "b": 7.608, "c": 8.438, "beta": 129.86}, "sites": [["Cr", "2a", 0, 0, 0], ["Cr", "4h", 0, 0.2642, 0.5], ["Cr", "4i", 0.265, 0, 0.0112], ["Te", "8j", 0.2112, 0.2498, 0.1932], ["Se", "4i", -0.0008, 0, 0.3012], ["Se", "4i", 0.4823, 0, 0.6859]], "relaxed_in": "r²SCAN", "before_relaxation": {"source": "a calculated one from the Open Quantum Materials Database", "space_group": "C2/m", "cell": {"a": 12.097, "b": 7.596, "c": 8.414, "beta": 129.81}, "sites": [["Cr", "2a", 0, 0, 0], ["Cr", "4h", 0, 0.2652, 0.5], ["Cr", "4i", 0.2648, 0, 0.0156], ["Te", "8j", 0.2086, 0.2534, 0.1895], ["Se", "4i", 0.0016, 0, 0.3032], ["Se", "4i", 0.4771, 0, 0.6814]]}}, "notes_on_the_results": {"notes": ["Through its 4 Te and 2 Se, Cr1 shares faces with 2 Cr, and corners with 12 Cr (Cr–Se/Te–Cr 124 to 134°). Through its 2 Te and 4 Se, Cr2 shares edges with 6 Cr, and corners with 4 Cr (Cr–Se/Te–Cr 130 to 134°). Through its 4 Te and 2 Se, Cr3 shares a face with 1 Cr, edges with 6 Cr, and corners with 2 Cr (Cr–Te–Cr 124°).", "The formation energy is relative to antiferromagnetic bcc Cr, trigonal Te and trigonal Se.", "The relaxed crystal is itself among the listed phases, one from OQMD."]}, "run_times": {"relaxation_and_ground_state": ["The learned potential PET-OMat, first guess at the structure, which DFT may not use (13 atoms): 9 s on 4 vCPUs (Intel Xeon).", "r²SCAN single point, 2 runs (spin-polarised): 9 s (13 atoms, 32 k-points) and 33 s (26 atoms, 80 k-points, light settings) on 16 vCPUs (Intel Xeon).", "r²SCAN single point, 23 runs (spin-polarised): from 35 s (26 atoms, 80 k-points, light settings) to 3.6 min (26 atoms, 180 k-points) on 4 vCPUs, summing to 34 min.", "r²SCAN single point, 4 runs (spin-polarised): from 4 s (26 atoms, 75 k-points, light settings) to 4 s (26 atoms, 90 k-points, light settings) on one H100 GPU, summing to 15 s.", "r²SCAN relaxation, 2 runs (spin-polarised, 5 steps): 44 s (13 atoms, 144 k-points) and 2.0 min (26 atoms, 75 k-points) on 16 vCPUs.", "r²SCAN single point with band energies (13 atoms, 360 k-points, bands at 206 k-points, spin-polarised): 79 s on 16 vCPUs (Intel Xeon).", "r²SCAN single point with density of states (13 atoms, 4×4×4 k-mesh, 8×8×8 k-mesh for the density of states, spin-polarised): 69 s on 4 vCPUs (Intel Xeon 6975P-C).", "r²SCAN+SOC single point with density of states (13 atoms, 4×4×4 k-mesh, 8×8×8 k-mesh for the density of states): 1.7 min on 16 vCPUs (Intel Xeon).", "Together these used 4.1 vCPU-hours and 15 s of an H100."]}}